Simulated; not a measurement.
{"formula": "AlF3", "space_group": "R-3c", "property": "a dopant's or impurity's charge states, levels and formation energy", "of": {"defect": "interstitial Ru"}, "series": ["Guests between the atoms in AlF3 (R-3c)", "Ru between the atoms in different crystals"], "results": {"r²SCAN": {"method": {"name": "r²SCAN supercell at one k-point, searched from several starting structures in PBEsol, with more supplied afterwards, corrected for its size, and set against HSE06's band edges", "program": "VASP 6.6.1 for the supercells and the alignment of the band edges, and our DFT code for the host's permittivities, gap in HSE06 and competing phases, with our own scripts for the search, the relaxations and the size correction", "known_error": "As it's run here, against 10 measured levels of interstitials (all in Si or Ge), this method was 0.08 eV off on average, or 7% of the gap (18% at worst), where guessing mid-gap is 27% off. Any that it didn't find in the gap (2) count as at its edge. That passed our mark. As it's run here, against 33 measured levels of 4d and 5d metals on a site (21 in Si or Ge), this method was 0.18 eV off on average, or 14% of the gap (35% at worst), and mostly too high, where guessing mid-gap is 26% off. Any that it didn't find in the gap (5) count as at its edge. That passed our mark. The tests of the method as it's run here weren't blind: the calculation, and our rules for which values count, were refined after results on those cases had been seen, though nothing was fitted to them. Formation energies were checked only for 8 interstitial 3d metals in Si, and were 0.43 eV (16%) from measured ones on average, and mostly too low.", "formation_energies": "They are VASP's, all lowered by 0.16 eV, which is our DFT code's difference from it on single points at a charge of +1, each with its own elements. That is because VASP's PAW files here are lighter. At a charge of +4 the shifted energy still lies about 0.43 eV above our DFT code's."}, "values": {"host_band_gap_in_HSE06_eV": 10.52, "stable_charges": [4, 3, 2, 1, 0, -1, -2], "further_charges_may_be_stable": true, "transition_levels": [{"charges": "+4/+3", "above_valence_band_eV": 0.87, "below_conduction_band_eV": 9.65}, {"charges": "+3/+2", "above_valence_band_eV": 3.47, "below_conduction_band_eV": 7.04}, {"charges": "+2/+1", "above_valence_band_eV": 4.66, "below_conduction_band_eV": 5.85}, {"charges": "+1/0", "above_valence_band_eV": 8.01, "below_conduction_band_eV": 2.5}, {"charges": "0/-1", "above_valence_band_eV": 8.45, "below_conduction_band_eV": 2.07}, {"charges": "-1/-2", "above_valence_band_eV": 9.63, "below_conduction_band_eV": 0.88}], "formation_energy_with_fermi_level_at_valence_band_top_eV": {"+5": -6.99, "+4": -7.97, "+3": -7.1, "+2": -3.63, "+1": 1.03, "0": 9.04, "-1": 17.49, "-2": 27.12}, "formation_energy_with_fermi_level_in_mid_gap_eV": 6.29, "growth_for_these_energies": {"favours_the_defect": "most", "chemical_potentials_from_elements_at_0_K_eV": {"Ru": 0.0}, "in_equilibrium_with": ["elemental Ru"]}, "unpaired_electrons": {"+4": 2, "+3": 1, "+2": 0, "+1": 3, "0": 0, "-1": 1, "-2": 0}, "capture_of_a_carrier": {"charge_before": 3, "captures": "electron", "zero_phonon_line_eV": 7.04, "relaxation_energy_eV": 1.38, "mean_phonon_energy_meV": null, "huang_rhys_factor": null, "classical_barrier_to_nonradiative_capture_eV": null, "emission_peak_if_radiative_eV": 5.66, "emission_width_at_300_K_eV": null}}, "bader_charges": {"method": "Bader's partition of r²SCAN's density in our DFT code, on VASP's structures and spins, in units of e. They are usually much smaller than formal charges.", "by_the_cell's_charge": {"+4": {"guest": 2.24, "nearest_neighbours": [{"element": "F", "count": 6, "mean_charge": -0.67, "in_the_perfect_crystal": -0.89}]}, "+3": {"guest": 1.84, "nearest_neighbours": [{"element": "F", "count": 6, "mean_charge": -0.75, "in_the_perfect_crystal": -0.89}]}, "+2": {"guest": 1.27, "nearest_neighbours": [{"element": "F", "count": 6, "mean_charge": -0.81, "in_the_perfect_crystal": -0.89}]}, "+1": {"guest": 0.85, "nearest_neighbours": [{"element": "F", "count": 8, "mean_charge": -0.88, "in_the_perfect_crystal": -0.89}]}, "0": {"guest": 0.02, "nearest_neighbours": [{"element": "Al", "count": 2, "mean_charge": 2.58, "in_the_perfect_crystal": 2.66}, {"element": "F", "count": 4, "mean_charge": -0.84, "in_the_perfect_crystal": -0.89}]}, "−1": {"guest": -0.56, "nearest_neighbours": [{"element": "Al", "count": 2, "mean_charge": 2.54, "in_the_perfect_crystal": 2.66}, {"element": "F", "count": 2, "mean_charge": -0.85, "in_the_perfect_crystal": -0.89}]}, "−2": {"guest": -1.18, "nearest_neighbours": [{"element": "Al", "count": 2, "mean_charge": 2.54, "in_the_perfect_crystal": 2.66}, {"element": "F", "count": 2, "mean_charge": -0.85, "in_the_perfect_crystal": -0.89}]}}}, "second_code": {"method": "Our DFT code repeated the stable states in r²SCAN as single points on VASP's structures and spins, with its own PAW files and its own energies of the elements. It then searched each for a lower electronic state, with the spin free and the atoms held. The structures, the band edges, any change in a larger supercell and any hydrogen-like estimate are taken from the first calculation, so those aren't checked.", "levels_above_valence_band": {"(+4/+3)": {"VASP_eV": 0.87, "dft_eV": 1.02, "difference_as_percent_of_the_gap": 1.5}, "(+3/+2)": {"VASP_eV": 3.47, "dft_eV": 3.68, "difference_as_percent_of_the_gap": 2.0}, "(+2/+1)": {"VASP_eV": 4.66, "dft_eV": 4.72, "difference_as_percent_of_the_gap": 0.6}, "(+1/0)": {"VASP_eV": 8.01, "dft_eV": 8.01, "difference_as_percent_of_the_gap": 0.0}, "(0/−1)": {"VASP_eV": 8.45, "dft_eV": 8.41, "difference_as_percent_of_the_gap": -0.3}, "(−1/−2)": {"VASP_eV": 9.63, "dft_eV": 9.62, "difference_as_percent_of_the_gap": -0.1}}, "formation_energy_from_the_elements_in_mid_gap": {"VASP_eV": 6.45, "dft_eV": 6.29, "difference_as_percent": -2.5}, "search_by_charge": {"+4": "It found no state more than 0.05 eV lower.", "+3": "It found no state more than 0.05 eV lower.", "+2": "It found no state more than 0.05 eV lower.", "+1": "It found no state more than 0.05 eV lower.", "0": "It found no state more than 0.05 eV lower.", "−1": "It found no state more than 0.05 eV lower.", "−2": "It found no state more than 0.05 eV lower."}}, "g0w0": {"method": "Our DFT code ran G₀W₀ from r²SCAN, without spin–orbit coupling, on the host's own cell, with a k-mesh of 3×3×3, and on the defect's closed shells, with the supercell's 64 sites and one k-point. A closed shell's quasiparticle gives the level with the atoms held, and our own code corrects that for the cell's size, taking its charge as a point. VASP's energy of the relaxation that follows is added where an electron leaves, and subtracted where one arrives. A level that takes several electrons at once is the mean of its steps. These levels weren't converged in the cell's size or checked against measurements, and a d or f level can depend strongly on the functional from which G₀W₀ starts.", "host's_gap_eV": 13.68, "levels": {"(+3/+2)": {"r²SCAN's_level_as_percent_of_HSE06's_gap": 33, "G₀W₀'s_level_above_its_valence_band_eV": 5.42, "as_percent_of_its_gap": 40, "steps": [{"from_charge": 2, "to_charge": 3, "G₀W₀'s_level_with_the_atoms_held_eV": 2.44, "r²SCAN's_relaxation_energy_eV": 2.99}]}, "(0/−1)": {"r²SCAN's_level_as_percent_of_HSE06's_gap": 80, "G₀W₀'s_level_above_its_valence_band_eV": 10.16, "as_percent_of_its_gap": 74, "steps": [{"from_charge": 0, "to_charge": -1, "G₀W₀'s_level_with_the_atoms_held_eV": 12.32, "r²SCAN's_relaxation_energy_eV": 2.16}]}, "(−1/−2)": {"r²SCAN's_level_as_percent_of_HSE06's_gap": 92, "G₀W₀'s_level_above_its_valence_band_eV": 11.82, "as_percent_of_its_gap": 86, "steps": [{"from_charge": -2, "to_charge": -1, "G₀W₀'s_level_with_the_atoms_held_eV": 9.63, "r²SCAN's_relaxation_energy_eV": 2.19}]}}}}, "HSE06": {"method": {"name": "HSE06 supercell at one k-point, with the atoms relaxed from where r²SCAN left them after a search in PBEsol, and also from where the other hybrid did, and from the structures that were supplied afterwards, and corrected for its size", "program": "Our DFT code, after the semilocal runs in VASP 6.6.1, with our own scripts for the search, the relaxations and the size correction", "known_error": "As it's run here, against 9 measured levels of interstitials (all in Si or Ge), this method was 0.13 eV off on average, or 12% of the gap (28% at worst), where guessing mid-gap is 26% off. Any that it didn't find in the gap (2) count as at its edge. That missed our pass mark, since it lacked over a fifth of the levels. It gave no value for 1 more. As it's run here, against 33 measured levels of 4d and 5d metals on a site (21 in Si or Ge), this method was 0.12 eV off on average, or 10% of the gap (32% at worst), and mostly too high, where guessing mid-gap is 26% off. Any that it didn't find in the gap (6) count as at its edge. That passed our mark. The tests of the method as it's run here weren't blind: the calculation, and our rules for which values count, were refined after results on those cases had been seen, though nothing was fitted to them."}, "values": {"host_band_gap_eV": 10.54, "stable_charges": [4, 3, 2, 1, 0, -1, -2], "further_charges_may_be_stable": true, "transition_levels": [{"charges": "+4/+3", "above_valence_band_eV": 0.72, "below_conduction_band_eV": 9.83}, {"charges": "+3/+2", "above_valence_band_eV": 3.55, "below_conduction_band_eV": 6.99}, {"charges": "+2/+1", "above_valence_band_eV": 4.66, "below_conduction_band_eV": 5.88}, {"charges": "+1/0", "above_valence_band_eV": 8.03, "below_conduction_band_eV": 2.52}, {"charges": "0/-1", "above_valence_band_eV": 8.47, "below_conduction_band_eV": 2.07}, {"charges": "-1/-2", "above_valence_band_eV": 9.61, "below_conduction_band_eV": 0.94}], "capture_of_a_carrier": {"charge_before": 3, "captures": "electron", "zero_phonon_line_eV": 6.99, "relaxation_energy_eV": 1.38, "mean_phonon_energy_meV": null, "huang_rhys_factor": null, "classical_barrier_to_nonradiative_capture_eV": null, "emission_peak_if_radiative_eV": 5.61, "emission_width_at_300_K_eV": null}}}, "DD-RSH-CAM": {"method": {"name": "DD-RSH-CAM supercell at one k-point, with the atoms relaxed from where r²SCAN left them after a search in PBEsol, and also from where the other hybrid did, and from the structures that were supplied afterwards, and corrected for its size", "program": "Our DFT code, after the semilocal runs in VASP 6.6.1, with our own scripts for the search, the relaxations and the size correction", "known_error": "As it's run here, against 9 measured levels of interstitials (all in Si or Ge), this method was 0.23 eV off on average, or 20% of the gap (54% at worst), and mostly too high, where guessing mid-gap is 26% off. Any that it didn't find in the gap (2) count as at its edge. That missed our pass mark, since it lacked over a fifth of the levels. It gave no value for 1 more. As it's run here, against 31 measured levels of 4d and 5d metals on a site (21 in Si or Ge), this method was 0.17 eV off on average, or 13% of the gap (32% at worst), and mostly too high, where guessing mid-gap is 25% off. Any that it didn't find in the gap (6) count as at its edge. That passed our mark. It gave no value for 2 more. The tests of the method as it's run here weren't blind: the calculation, and our rules for which values count, were refined after results on those cases had been seen, though nothing was fitted to them."}, "values": {"host_band_gap_eV": 15.53, "stable_charges": null, "transition_levels": [{"charges": "+5/+4", "above_valence_band_eV": 0.94, "below_conduction_band_eV": 14.58}, {"charges": "+4/+3", "above_valence_band_eV": 3.16, "below_conduction_band_eV": 12.37}, {"charges": "+3/+2", "above_valence_band_eV": 6.16, "below_conduction_band_eV": 9.36}, {"charges": "+2/+1", "above_valence_band_eV": 6.81, "below_conduction_band_eV": 8.72}, {"charges": "+1/-1", "above_valence_band_eV": 12.42, "below_conduction_band_eV": 3.11}, {"charges": "-1/-2", "above_valence_band_eV": 13.44, "below_conduction_band_eV": 2.09}, {"charges": "-2/-4", "above_valence_band_eV": null, "below_conduction_band_eV": null}], "capture_of_a_carrier": {"charge_before": 3, "captures": "electron", "zero_phonon_line_eV": 9.36, "relaxation_energy_eV": 1.87, "mean_phonon_energy_meV": null, "huang_rhys_factor": null, "classical_barrier_to_nonradiative_capture_eV": null, "emission_peak_if_radiative_eV": 7.5, "emission_width_at_300_K_eV": null}}}}, "agreement": "The functionals r²SCAN and HSE06 agree that this defect can turn positive (a donor level) or negative (an acceptor level), and that it is stable at a charge of +4, +3, +2, +1, 0, −1 and −2. A level counts here however deep it is, and needn't dope the crystal. Further charges may be stable in each. The defect has no settled list of charges in DD-RSH-CAM. Of the levels that can be compared, (+4/+3) differs most: r²SCAN, HSE06 and DD-RSH-CAM put it 8%, 7% and 20% of the way up their gaps, and differ by 13% of the gap. Levels that aren't settled in DD-RSH-CAM are left out of this comparison, and may differ more. These results aren't independent: they share the structures that were supplied, the hybrids otherwise start from r²SCAN's structures and spins, or from each other's, and try no other charge, and r²SCAN takes HSE06's band edges.", "formation_energy_from_the_elements_in_mid_gap": {"about": "The guest comes from its element at 0 K, and any atom that it replaces returns to its own, so no compound limits their chemical potentials. The Fermi level is in the middle of HSE06's gap, and each method has its own lowest charge there. The elements have r²SCAN's structures and magnetic orders in each method, but for weak moments and moves worth under 0.05 eV, and any change that r²SCAN found in a larger supercell is added in each. Unless it's noted otherwise, the r²SCAN and rev-vdW-DF2 values are VASP's, shifted by our DFT code's difference from it on single points in r²SCAN. The HSE06 value comes from the same code and supercells as its levels, with no dispersion forces. The rev-vdW-DF2 value comes from single points in VASP on r²SCAN's structures and spins, at each charge within 0.5 eV of the lowest in r²SCAN. HSE06's and rev-vdW-DF2's formation energies haven't been checked against measurements. HSE06's value rests on elemental Ru, and a hybrid is poorly suited to a metal with partly filled d bands.", "r²SCAN": {"program": "VASP, shifted towards our DFT code", "charge": 1, "energy_eV": 6.29}, "HSE06": {"program": "our DFT code", "charge": 1, "energy_eV": 5.87, "by_charge_with_fermi_level_at_valence_band_top_eV": {"+4": -8.33, "+3": -7.62, "+2": -4.06, "+1": 0.6, "0": 8.63, "−1": 17.1, "−2": 26.7}}, "rev-vdW-DF2": {"program": "VASP, shifted towards our DFT code", "charge": 1, "energy_eV": 7.32}, "agreement": {"on_the_sign": "they agree", "spread_eV": 1.45, "spread_as_percent_of_the_mean_size": 22}}, "explaining_quantities": {"about": "These are for the first supercell, and the charges that came out stable, except those whose energy is only an estimate. Each functional relaxes from the last one's structure, and stops once it's predicted to gain under 8 meV more (16 in r²SCAN, after its first step), so distances may be a few hundredths of an Å off its own minimum, or still the last one's. One k-point can split bonds that should be equal, by as much as 6% for a soft centre in a narrow gap, and so a splitting of that size doesn't show a real distortion. A guest's move off its site may be false too. Orbitals are Kohn–Sham ones at the supercell's one k-point, which misses the band edges, and count from that functional's own valence-band top with no correction for the cell's charge, so they aren't transition levels. The nearest atoms needn't all be bonded.", "host_band_edges_on_r²SCAN's_structure_with_the_mean_potentials_aligned": {"r²SCAN": {"valence_band_top_eV": 0.0, "conduction_band_bottom_eV": 9.08}, "HSE06": {"valence_band_top_eV": -1.18, "conduction_band_bottom_eV": 9.34}}, "host_static_permittivity_in_r²SCAN_principal_values": [4.7, 4.7, 5.0], "r²SCAN": {"moments_and_shares": "within VASP's atomic spheres", "by_charge": {"+4": {"nearest_atoms_Å": {"F": [1.88, 1.89, 1.9, 2.03, 2.03, 2.04]}, "largest_move_of_a_host_atom_Å": 2.0, "the_cell's_moment_μB": 2, "moment_on_the_guest_μB": 1.65, "highest_filled_orbital": {"eV": 1.38, "percent_on_the_guest": 79}, "lowest_empty_orbital": {"eV": 2.14, "percent_on_the_guest": 81}}, "+3": {"nearest_atoms_Å": {"F": [1.95, 1.96, 1.96, 2.1, 2.11, 2.11]}, "largest_move_of_a_host_atom_Å": 1.98, "the_cell's_moment_μB": 1, "moment_on_the_guest_μB": 0.91, "highest_filled_orbital": {"eV": 2.74, "percent_on_the_guest": 85}, "lowest_empty_orbital": {"eV": 3.83, "percent_on_the_guest": 90}}, "+2": {"nearest_atoms_Å": {"F": [2.04, 2.05, 2.05, 2.12, 2.12, 2.12], "Al": [2.54]}, "largest_move_of_a_host_atom_Å": 0.25, "the_cell's_moment_μB": 0, "highest_filled_orbital": {"eV": 3.11, "percent_on_the_guest": 90}, "lowest_empty_orbital": {"eV": 5.63, "percent_on_the_guest": 83}}, "+1": {"nearest_atoms_Å": {"F": [2.22, 2.26, 2.27, 2.42, 2.43, 2.59, 2.62, 2.66, 2.72, 2.73]}, "largest_move_of_a_host_atom_Å": 0.3, "the_cell's_moment_μB": 3, "moment_on_the_guest_μB": 2.75, "highest_filled_orbital": {"eV": 5.99, "percent_on_the_guest": 93}, "lowest_empty_orbital": {"eV": 7.67, "percent_on_the_guest": 94}}, "0": {"nearest_atoms_Å": {"F": [2.04, 2.04, 2.18, 2.18], "Al": [2.39, 2.39]}, "largest_move_of_a_host_atom_Å": 1.01, "the_cell's_moment_μB": 0, "highest_filled_orbital": {"eV": 5.4, "percent_on_the_guest": 94}, "lowest_empty_orbital": {"eV": 7.57, "percent_on_the_guest": 85}}, "-1": {"nearest_atoms_Å": {"F": [2.09, 2.1, 2.6, 2.6], "Al": [2.37, 2.38]}, "largest_move_of_a_host_atom_Å": 1.02, "the_cell's_moment_μB": 1, "moment_on_the_guest_μB": 0.94, "highest_filled_orbital": {"eV": 6.6, "percent_on_the_guest": 94}, "lowest_empty_orbital": {"eV": 8.46, "percent_on_the_guest": 86}}, "-2": {"nearest_atoms_Å": {"F": [2.03, 2.1], "Al": [2.37, 2.47]}, "largest_move_of_a_host_atom_Å": 1.7, "the_cell's_moment_μB": 0, "highest_filled_orbital": {"eV": 6.45, "percent_on_the_guest": 93}, "lowest_empty_orbital": {"eV": 8.96, "percent_on_the_guest": 67}}}}, "HSE06": {"moments_and_shares": "Hirshfeld's and Voronoi's, in our DFT code", "by_charge": {"+4": {"nearest_atoms_Å": {"F": [1.85, 1.86, 1.88, 1.98, 2.01, 2.01]}, "largest_move_of_a_host_atom_Å": 2.01, "the_cell's_moment_μB": 2, "moment_on_the_guest_μB": 1.61, "highest_filled_orbital": {"eV": 1.36, "percent_on_the_guest": 67}, "lowest_empty_orbital": {"eV": 4.09, "percent_on_the_guest": 73}}, "+3": {"nearest_atoms_Å": {"F": [1.93, 1.93, 1.93, 2.08, 2.08, 2.08]}, "largest_move_of_a_host_atom_Å": 2.0, "the_cell's_moment_μB": 1, "moment_on_the_guest_μB": 0.89, "highest_filled_orbital": {"eV": 2.88, "percent_on_the_guest": 74}, "lowest_empty_orbital": {"eV": 5.96, "percent_on_the_guest": 80}}, "+2": {"nearest_atoms_Å": {"F": [2.03, 2.03, 2.03, 2.11, 2.11, 2.11]}, "largest_move_of_a_host_atom_Å": 0.26, "the_cell's_moment_μB": 0, "highest_filled_orbital": {"eV": 3.31, "percent_on_the_guest": 80}, "lowest_empty_orbital": {"eV": 7.83, "percent_on_the_guest": 74}}, "+1": {"nearest_atoms_Å": {"F": [2.21, 2.22, 2.27, 2.42, 2.42, 2.56, 2.63, 2.67, 2.73, 2.74]}, "largest_move_of_a_host_atom_Å": 0.26, "the_cell's_moment_μB": 3, "moment_on_the_guest_μB": 2.64, "highest_filled_orbital": {"eV": 6.18, "percent_on_the_guest": 83}, "lowest_empty_orbital": {"eV": 9.71, "percent_on_the_guest": 81}}, "0": {"nearest_atoms_Å": {"F": [2.01, 2.02, 2.15, 2.15], "Al": [2.37, 2.37]}, "largest_move_of_a_host_atom_Å": 1.01, "the_cell's_moment_μB": 0, "highest_filled_orbital": {"eV": 5.66, "percent_on_the_guest": 83}, "lowest_empty_orbital": {"eV": 9.84, "percent_on_the_guest": 68}}, "-1": {"nearest_atoms_Å": {"F": [2.06, 2.07, 2.57, 2.58], "Al": [2.35, 2.35]}, "largest_move_of_a_host_atom_Å": 1.05, "the_cell's_moment_μB": 1, "moment_on_the_guest_μB": 0.88, "highest_filled_orbital": {"eV": 6.79, "percent_on_the_guest": 81}, "lowest_empty_orbital": {"eV": 10.26, "percent_on_the_guest": 61}}, "-2": {"nearest_atoms_Å": {"F": [2.05, 2.11], "Al": [2.37, 2.41, 2.53]}, "largest_move_of_a_host_atom_Å": 1.75, "the_cell's_moment_μB": 0, "highest_filled_orbital": {"eV": 6.48, "percent_on_the_guest": 81}, "lowest_empty_orbital": {"eV": 10.31, "percent_on_the_guest": 31}}}}, "DD-RSH-CAM": {"moments_and_shares": "Hirshfeld's and Voronoi's, in our DFT code", "by_charge": {"+5": {"is_settled": false, "nearest_atoms_Å": {"F": [1.77, 1.78, 1.78, 1.9, 1.9, 1.9]}, "largest_move_of_a_host_atom_Å": 2.06, "the_cell's_moment_μB": 3, "moment_on_the_guest_μB": 2.41, "highest_filled_orbital": {"eV": 0.14, "percent_on_the_guest": 0}, "lowest_empty_orbital": {"eV": 7.67, "percent_on_the_guest": 72}}, "+4": {"is_settled": false, "nearest_atoms_Å": {"F": [1.82, 1.84, 1.85, 1.94, 1.99, 2.01]}, "largest_move_of_a_host_atom_Å": 2.06, "the_cell's_moment_μB": 2, "moment_on_the_guest_μB": 1.72, "highest_filled_orbital": {"eV": 1.11, "percent_on_the_guest": 66}, "lowest_empty_orbital": {"eV": 9.18, "percent_on_the_guest": 75}}, "+3": {"is_settled": false, "nearest_atoms_Å": {"F": [1.9, 1.9, 1.9, 2.07, 2.08, 2.08]}, "largest_move_of_a_host_atom_Å": 2.06, "the_cell's_moment_μB": 1, "moment_on_the_guest_μB": 0.91, "highest_filled_orbital": {"eV": 2.84, "percent_on_the_guest": 74}, "lowest_empty_orbital": {"eV": 11.41, "percent_on_the_guest": 80}}, "+2": {"is_settled": false, "nearest_atoms_Å": {"F": [2.01, 2.01, 2.01, 2.14, 2.14, 2.14]}, "largest_move_of_a_host_atom_Å": 0.25, "the_cell's_moment_μB": 0, "highest_filled_orbital": {"eV": 3.7, "percent_on_the_guest": 80}, "lowest_empty_orbital": {"eV": 13.43, "percent_on_the_guest": 76}}, "+1": {"is_settled": false, "nearest_atoms_Å": {"F": [2.27, 2.27, 2.44, 2.45, 2.46, 2.48, 2.48, 2.56, 2.58, 2.68, 2.68, 2.8]}, "largest_move_of_a_host_atom_Å": 0.3, "the_cell's_moment_μB": 3, "moment_on_the_guest_μB": 2.69, "highest_filled_orbital": {"eV": 7.11, "percent_on_the_guest": 86}, "lowest_empty_orbital": {"eV": 15.51, "percent_on_the_guest": 15}}, "-1": {"is_settled": false, "nearest_atoms_Å": {"F": [2.06, 2.07, 2.55, 2.55], "Al": [2.35, 2.35]}, "largest_move_of_a_host_atom_Å": 1.24, "the_cell's_moment_μB": 1, "moment_on_the_guest_μB": 0.92, "highest_filled_orbital": {"eV": 8.13, "percent_on_the_guest": 56}, "lowest_empty_orbital": {"eV": 15.81, "percent_on_the_guest": 44}}, "-2": {"is_settled": false, "nearest_atoms_Å": {"F": [2.02, 2.04, 2.27], "Al": [2.29, 2.31]}, "largest_move_of_a_host_atom_Å": 1.94, "the_cell's_moment_μB": 0, "highest_filled_orbital": {"eV": 7.64, "percent_on_the_guest": 55}, "lowest_empty_orbital": {"eV": 15.16, "percent_on_the_guest": 40}}, "-4": {"is_settled": false, "nearest_atoms_Å": {"F": [2.12, 2.64], "Al": [2.34, 2.37, 2.45, 2.47]}, "largest_move_of_a_host_atom_Å": 1.95, "the_cell's_moment_μB": 0, "highest_filled_orbital": {"eV": 8.26, "percent_on_the_guest": 73}, "lowest_empty_orbital": {"eV": 15.21, "percent_on_the_guest": 34}}}}}, "structure": {"host": {"relaxed_in": "r²SCAN", "relaxed_by": "our DFT code", "cell": {"a": 4.884, "c": 12.484}, "sites": [["Al", "6b", 0, 0, 0], ["F", "18e", 0.4135, 0, 0.25]], "starting_structure": "a measured one from the Crystallography Open Database"}, "defect_in_r²SCAN": {"supercell_vectors_Å": [[-4.884, -8.459, 0.0], [-9.768, 0.0, 0.0], [-4.884, -2.82, -8.323]], "the_16_nearest_atoms_from_the_guest_by_charge_Å": {"+4": [["F", -1.0, -1.27, -0.96], ["F", 1.61, -0.23, -0.97], ["F", -0.59, 1.52, -0.98], ["F", 0.9, 1.55, 0.95], ["F", -1.8, 0.0, 0.95], ["F", 0.9, -1.56, 0.96], ["Al", -0.06, 3.07, 0.02], ["Al", 2.68, -1.49, 0.02], ["Al", -2.64, -1.58, 0.02], ["F", -1.42, 2.55, 1.13], ["F", -1.51, -2.5, 1.14], ["F", 2.92, -0.05, 1.14], ["F", -1.05, 1.07, 3.12], ["F", 1.46, 0.38, 3.12], ["F", -0.4, -1.45, 3.12], ["F", 2.0, -2.75, -1.02]], "+3": [["F", 1.67, -0.2, -0.99], ["F", -0.68, 1.55, -0.99], ["F", -1.02, -1.35, -0.99], ["F", 0.95, 1.64, 0.91], ["F", 0.93, -1.65, 0.92], ["F", -1.91, 0.01, 0.91], ["Al", 2.62, -1.45, -0.06], ["Al", -0.07, 3.0, -0.06], ["Al", -2.58, -1.56, -0.06], ["F", 2.95, -0.04, 1.12], ["F", -1.45, 2.58, 1.11], ["F", -1.52, -2.54, 1.12], ["F", 1.44, 0.39, 3.05], ["F", -0.4, -1.45, 3.05], ["F", -1.07, 1.06, 3.05], ["Al", 2.47, 1.44, 2.04]], "+2": [["F", 1.02, 1.25, 1.26], ["F", -1.59, 0.26, 1.26], ["F", 0.57, -1.5, 1.27], ["F", -0.97, -1.69, -0.82], ["F", 1.96, 0.01, -0.82], ["F", -0.98, 1.69, -0.83], ["Al", 0.0, 0.0, 2.54], ["Al", 0.03, -2.99, 0.2], ["Al", -2.61, 1.47, 0.2], ["Al", 2.58, 1.53, 0.2], ["F", 1.41, -2.51, -0.85], ["F", 1.47, 2.48, -0.86], ["F", -2.88, 0.04, -0.86], ["F", -1.43, -0.34, -2.89], ["F", 1.01, -1.07, -2.89], ["F", 0.42, 1.41, -2.9]], "+1": [["F", 2.2, 0.14, -0.26], ["F", -1.16, 1.93, -0.12], ["F", -1.21, -1.91, -0.19], ["F", 0.28, -1.38, 1.97], ["F", 0.97, 1.13, 1.93], ["F", -1.58, 0.42, 2.01], ["F", 0.31, 1.43, -2.18], ["F", 1.31, -2.31, -0.14], ["F", -1.5, -0.35, -2.24], ["F", 1.0, -1.04, -2.32], ["F", -2.89, 0.05, -0.14], ["F", 1.37, 2.55, -0.13], ["Al", -0.09, -2.86, 0.92], ["Al", 2.47, 1.54, 0.91], ["Al", -0.1, 0.07, 3.04], ["Al", 2.44, -1.38, -1.26]], "0": [["F", 1.77, -1.01, 0.03], ["F", -1.76, 1.03, -0.03], ["F", -0.4, -0.27, -2.12], ["F", -0.04, -0.48, 2.13], ["Al", -1.99, -0.95, -0.91], ["Al", 0.17, -2.2, 0.92], ["F", -1.47, -2.55, 0.0], ["F", 2.0, 0.48, -2.13], ["F", 1.49, 2.57, 0.01], ["F", -0.58, 1.97, 2.15], ["F", 0.06, 2.21, -2.04], ["F", 1.89, 1.15, 2.06], ["Al", 3.04, -0.6, -1.1], ["Al", -2.04, 2.33, 1.11], ["Al", 0.53, 0.84, -3.15], ["Al", 0.46, 0.88, 3.16]], "-1": [["F", 1.79, -1.08, 0.13], ["F", -1.84, 1.01, -0.12], ["Al", 0.02, -2.17, 0.96], ["Al", -1.9, -1.07, -0.95], ["F", -0.22, -0.84, 2.45], ["F", -0.62, -0.61, -2.45], ["F", 1.39, 2.41, 0.0], ["F", 1.87, 0.28, -2.14], ["F", -0.69, 1.77, 2.15], ["F", -0.04, 2.03, -2.05], ["F", 1.78, 0.99, 2.06], ["F", -1.56, -2.69, 0.0], ["Al", 2.96, -0.73, -1.09], ["Al", -2.11, 2.2, 1.09], ["Al", 0.4, 0.63, -3.16], ["Al", 0.34, 0.67, 3.17]], "-2": [["F", -1.75, -1.0, -0.21], ["F", 1.8, 1.04, -0.32], ["Al", 0.19, -2.23, 0.79], ["Al", 1.94, -0.97, -1.17], ["Al", -0.2, 0.7, 2.43], ["F", 0.7, -0.42, -2.53], ["F", -1.86, 1.2, 1.71], ["F", -1.28, 2.54, -0.39], ["F", 0.84, 2.18, 1.83], ["F", -1.7, 0.44, -2.42], ["F", 1.3, -1.8, 2.13], ["F", 1.7, -2.63, -0.32], ["F", 0.17, 2.16, -2.37], ["Al", -2.85, -0.57, -1.46], ["Al", 2.23, 2.36, 0.73], ["F", -1.42, -2.38, 1.87]]}}}, "notes": {"on all the methods": ["Charges from +6 to −4 were calculated, in a supercell of 64 atoms whose images lie 9.8 Å apart. There, at one mean-value k-point, away from Γ, VASP relaxed 169 defect structures with PBEsol, and then, with r²SCAN, the best at each charge that the defect held. A relaxation stops, often at its first step in the second functional, once it is predicted to gain under 4 meV more in the first or 8 meV in the second (16 after its first step), and that gain is counted. One that runs out of steps may have up to 50 meV left. The size correction (after Kumagai and Oba) uses a static permittivity of 4.7 to 5.0 by axis. Of the structures in PBEsol, 96 began from random places, at charges of +4, +3, +2, +1, 0, −1, −2 and −4, and six of these came to no usable end. Where PBEsol left other forms near the best there, the lowest few were relaxed in r²SCAN too. Last, 22 in PBEsol began from the best structure of a nearby charge, which led to a lower state at a charge of −2. That stage, with its finds carried to nearby charges, lowered the first supercell's own state by 0.24 eV at −2. After all that, one more structure was supplied, since other runs of ours suggested a lower state or a further stable charge. At −2 there was one from an earlier pass of this study, which the present one had replaced or dropped. That one was relaxed in r²SCAN in the first supercell. At −2 it gave no clearly lower state that is counted in r²SCAN. Its best at +6 was so far from stable in PBEsol that it was taken no further.", "With r²SCAN, VASP also ran the states that are stable or nearly so in a larger supercell, of 152 atoms whose images lie 12.5 Å apart, but not every run there finished and came to rest. So they all keep the first cell's energies.", "But for what was supplied, only its likeliest places and some random ones were calculated, so a lower one may have been missed.", "A guest that takes a host atom's site, and leaves that atom between the others, can count as this defect too, but the search often misses such forms. The values aren't compared with those of the two as separate defects, which may cost less.", "Only the nearest neighbours are listed, so longer bonds may be left out.", "Every value leaves out spin–orbit coupling, which in r²SCAN hardly changes the host's gap.", "The host was relaxed with its symmetry kept. On a coarser k-mesh that both codes took, VASP's gap with the supercell's PAW files differs from our DFT code's in HSE06 by −0.041 eV (−0.4%), and in DD-RSH-CAM by −0.172 eV (−1.1%). The conduction-band bottom is set by our DFT code's gap, so depths below it from VASP's cells would change by as much against VASP's own.", "DD-RSH-CAM's share of exact exchange comes from the electronic permittivity in r²SCAN, and wasn't made self-consistent. Fitted to the screening in the random-phase approximation on r²SCAN's bands, its inverse range is 1.55 Å⁻¹.", "The search can still miss a lower structure. In 91 settled defects of a random sample, twelve further random starting structures at each charge that they held lowered the least energy at some Fermi level by over 0.1 eV in 11, in r²SCAN's first supercell. The median of those falls was 0.4 eV (17% of the gap), and the largest 1.9 eV. Counting unstable charges too, 27 of 424 states fell by over 0.1 eV. This record's values include no such further random structures.", "At a charge of −2, the search's last stage replaced its earlier state, for a gain of under 0.5 eV. That earlier state could still be the lower in a larger supercell or a hybrid.", "To scale any error here, 0.1 eV is 0.95% of this crystal's gap in HSE06. The tests and other runs of ours that the methods' notes cite mostly used earlier builds of the programs."], "on r²SCAN": ["In r²SCAN the two codes differ on the level (+3/+2) by 0.21 eV, or 2% of the gap.", "Aligned by the mean electrostatic potential, HSE06's valence-band top lies 1.18 eV below r²SCAN's, and its conduction-band bottom 0.26 eV above r²SCAN's, whose gap is 9.08 eV with the supercell's settings. Unless it is said below, a deep level stays put while those edges move, so its depth changes by that edge's shift.", "At a charge of +2, it has 6 F at 2.04 to 2.12 Å. At a charge of +1, with three unpaired electrons and 94% of the atoms' spin on one Ru, it has 8 F at 2.22 to 2.66 Å. At a charge of +3, with one unpaired electron and 94% of the atoms' spin on one Ru, it has 6 F at 1.95 to 2.11 Å, and one Al atom has moved 2.0 Å away from it. At a charge of +4, with two unpaired electrons and 84% of the atoms' spin on one Ru, it has 6 F at 1.88 to 2.04 Å, and one Al atom has moved 2.0 Å away from it. At a charge of 0, it has 4 F at 2.04 to 2.18 Å and 2 Al at 2.39 Å, and one F atom has moved 1.0 Å away from it.", "At a charge of −4 it or the atoms near it can rearrange, but the best such structure that was found misses being stable by 0.52 eV where it comes nearest: it has 1 F at 2.12 Å and 4 Al at 2.34 to 2.43 Å, and 2 F atoms have moved 1.4 to 1.8 Å away from it.", "At a charge of +3 the defect can capture an electron from the conduction-band bottom, which frees 7.04 eV. The atoms then rearrange, by 9.6 amu^½ Å in mass-weighted distance, and give 1.38 eV to phonons, so the emission peaks at 5.66 eV. An atom moves by 1.5 Å or more, even to the nearest copy of the final structure. Any error in HSE06's gap passes into these energies. So this capture's relaxation probably includes a step from one well to another, which one pair of parabolas doesn't describe, and no phonon energy, Huang–Rhys factor, barrier or width is given. This isn't the light of a transition within Ru's own d or f shells, which wasn't calculated. In our tests of an earlier version of this method in GaN, emission peaks were 0.15 to 0.9 eV too low, or 4 to 26% of its gap.", "At a charge of −2 at least one starting structure didn't settle, or moved atoms too far out for this cell, and is left out. Where Ru has a partly filled d or f shell, its levels are less sure, since r²SCAN misplaces such a shell. At a charge of −3 the search's last stage found a form 0.6 eV lower in PBEsol. It isn't counted, since it moved atoms too far out for this cell, may have distorted the crystal as a whole, or didn't settle in r²SCAN, so such a state isn't ruled out, and the energy and levels at that charge may be off by as much. At a charge of −4 the search's last stage found a form 0.9 eV lower in PBEsol. It isn't counted, since it moved atoms too far out for this cell, may have distorted the crystal as a whole, or didn't settle in r²SCAN, so such a state isn't ruled out, and the energy and levels at that charge may be off by as much.", "At a charge of −4 a lower form was found that couldn't be counted, and it may be stable.", "These numbers aren't settled, and are only for information. With the Fermi level at the valence-band top, the formation energy came out at 38.52 eV at a charge of −3 and 48.68 eV at −4.", "With the Fermi level less than 2.37 eV above the valence-band top its energy is below zero, so it would form until it had pushed the Fermi level back.", "At a charge of +5, where it isn't stable, the last carriers may be the band's own, which only so small a cell holds near the defect. The size correction reaches 10.5 eV, so the energy at a charge of +5, +4, +3 and +2 is less sure. The level (+4/+3) lies inside r²SCAN's own valence band, and would leave the gap if it moved with that edge to HSE06's. By this method, the last hole at a charge of +4 is bound hardly more deeply, if at all, than one that traps itself in the perfect crystal, which gains 1.62 eV with its self-interaction avoided. So it may belong or pass to the host, and that charge may not be stable. Its structure at a charge of −1 and −2 isn't described here, and may differ by bonds that are broken or made. HSE06 often makes so wide a gap too narrow, by a few tenths of an eV or, in the widest, by over 2 eV, so levels may lie further from one edge or both than is given, and one just inside the true gap may be missed. The edges' error also passes into the formation energies of charged states, and of those with a shallow or localised carrier.", "The chemical potentials rest on energies at 0 K in r²SCAN, by our DFT code, of the elements, the host and any competing phases, each relaxed within its symmetry and searched for lower magnetic states in small cells. Those phases were picked from lists of known and predicted crystals by earlier calculations and learned potentials' estimates, so one may have been missed. Unmeasured cells that seem to be only the host with a little of the guest weren't counted.", "At a charge of +3 and +4 it has pushed one Al so far that it may have taken that atom's site, and left that atom as the interstitial. The two may then cost less apart."], "on HSE06": ["Our DFT code then relaxed the perfect cell and 16 of the defect's structures in HSE06, on the same lattice. The perfect cell's atoms moved by up to 0.01 Å, which gained 0.02 eV, and the defect's structures were given the same moves beforehand. The valence-band top and the gap of 10.54 eV are HSE06's by our DFT code for the crystal's own cell, whose atoms were relaxed likewise, but on a k-mesh and with its symmetry kept. That widened the gap by 0.03 eV.", "This hybrid lacks a form that a semilocal search found. At a charge of −4 a lower form was found that couldn't be counted, so its energy and levels aren't settled.", "At each structure's end our DFT code searched for a lower electronic state, with the net spin free. The atoms were held in that search, so it can miss a state that is lower only once they have moved. For the states that count it found none more than 0.03 eV lower.", "At a charge of +1 the defect was also relaxed from the structure and spin that it has in DD-RSH-CAM, which gave no clearly lower state that it holds tightly. At a charge of −4 the defect was also relaxed from the structure and spin that it has in DD-RSH-CAM, which gave no clearly lower state that it holds tightly. At a charge of −3 the defect was also relaxed from the structure and spin that it has in DD-RSH-CAM, which gave the state that counts, whose gain on relaxing is from there. At a charge of −1 the defect was also relaxed from the structure and spin that it has in DD-RSH-CAM, which gave no clearly lower state that it holds tightly. At a charge of −2 the defect was also relaxed from the structure and spin that it has in DD-RSH-CAM, which gave the state that counts, whose gain on relaxing is from there. Last, this hybrid relaxed the defect straight from each supplied structure. At −2 that gave no clearly lower state that is counted.", "As the Fermi level rises through the gap, the defect's charge goes from +4 to +3, then +2, then +1, then 0, then −1, then −2. (+4/+3) lies 0.72 eV above the valence-band top and 9.83 eV below the conduction-band bottom. (+3/+2) lies 3.55 eV above the valence-band top and 6.99 eV below the conduction-band bottom. (+2/+1) lies 4.66 eV above the valence-band top and 5.88 eV below the conduction-band bottom. (+1/0) lies 8.03 eV above the valence-band top and 2.52 eV below the conduction-band bottom. (0/−1) lies 8.47 eV above the valence-band top and 2.07 eV below the conduction-band bottom. (−1/−2) lies 9.61 eV above the valence-band top and 0.94 eV below the conduction-band bottom.", "Counting from the valence-band top, the study from r²SCAN's energies, in HSE06's gap of 10.52 eV on r²SCAN's structure, has (+4/+3) at 0.87 eV; (+3/+2) at 3.47 eV; (+2/+1) at 4.66 eV; (+1/0) at 8.01 eV; (0/−1) at 8.45 eV; (−1/−2) at 9.63 eV.", "At a charge of +2, it has 6 F at 2.03 to 2.11 Å. At a charge of +3, with one unpaired electron and 89% of the atoms' spin on one Ru, it has 6 F at 1.93 to 2.08 Å, and one Al atom has moved 2.0 Å away from it. At a charge of +1, with three unpaired electrons and 88% of the atoms' spin on one Ru, it has 8 F at 2.21 to 2.67 Å. At a charge of +4, with two unpaired electrons and 81% of the atoms' spin on one Ru, it has 6 F at 1.85 to 2.01 Å, and one Al atom has moved 2.0 Å away from it. At a charge of 0, it has 4 F at 2.01 to 2.15 Å and 2 Al at 2.37 Å, and one F atom has moved 1.0 Å away from it.", "At a charge of −4 it can rearrange, but the best such structure that was found misses being stable by 0.32 eV where it comes nearest: it has 1 F at 2.12 Å and 4 Al at 2.35 to 2.44 Å, and 2 F atoms have moved 1.4 to 1.8 Å away from it.", "The defect's own relaxation in HSE06 gained 0.07 eV at +5, 0.08 eV at +4, 0.06 eV at +3, 0.03 eV at +2, 0.02 eV at +1, 0.04 eV at 0, 0.05 eV at −1, 0.87 eV at −2, 0.63 eV at −3 and 0.04 eV at −4.", "At a charge of +3 the defect can capture an electron from the conduction-band bottom, which frees 6.99 eV. The atoms then rearrange, by 9.8 amu^½ Å in mass-weighted distance, and give 1.38 eV to phonons, so the emission peaks at 5.61 eV. An atom moves by 1.5 Å or more, even to the nearest copy of the final structure. Any error in HSE06's gap passes into these energies. So this capture's relaxation probably includes a step from one well to another, which one pair of parabolas doesn't describe, and no phonon energy, Huang–Rhys factor, barrier or width is given. This isn't the light of a transition within Ru's own d or f shells, which wasn't calculated. This hybrid's light, as it's calculated here, wasn't checked against measurement.", "At a charge of −2 at least one starting structure didn't settle, or moved atoms too far out for this cell, and is left out. Where Ru has a partly filled d or f shell, its levels are less sure, since its starting structures and spins come mostly from semilocal functionals, and a hybrid too can misplace such a shell. At a charge of −3 the search's last stage found a form 0.6 eV lower in PBEsol. It isn't counted, since it moved atoms too far out for this cell, may have distorted the crystal as a whole, or didn't settle in r²SCAN, so such a state isn't ruled out, and the energy and levels at that charge may be off by as much. At a charge of −4 the search's last stage found a form 0.9 eV lower in PBEsol. It isn't counted, since it moved atoms too far out for this cell, may have distorted the crystal as a whole, or didn't settle in r²SCAN, so such a state isn't ruled out, and the energy and levels at that charge may be off by as much.", "In the study in r²SCAN, the last hole at a charge of +4 is bound hardly more deeply, if at all, than one that traps itself in the perfect crystal, which gains 1.62 eV with its self-interaction avoided. So it may belong or pass to the host, and that charge may not be stable. HSE06 often makes so wide a gap too narrow, by a few tenths of an eV or, in the widest, by over 2 eV, so levels may lie further from one edge or both than is given, and one just inside the true gap may be missed.", "At a charge of +3 and +4 it has pushed one Al so far that it may have taken that atom's site, and left that atom as the interstitial. The two may then cost less apart."], "on DD-RSH-CAM": ["Our DFT code then relaxed the perfect cell and 15 of the defect's structures in DD-RSH-CAM, on the same lattice. The perfect cell's atoms moved by up to 0.14 Å, which gained 0.98 eV, and the defect's structures were given the same moves beforehand. The valence-band top and the gap of 15.53 eV are DD-RSH-CAM's by our DFT code for the crystal's own cell, whose atoms were relaxed likewise, but on a k-mesh and with its symmetry kept. That widened the gap by 0.12 eV. DD-RSH-CAM's share of exact exchange falls from 100% at short range to 51% at long range, which is the inverse of the crystal's electronic permittivity, and is half way between at 0.3 Å.", "This hybrid lacks a form that a semilocal search found. At a charge of −4 a lower form was found that couldn't be counted, so its energy and levels aren't settled. At a charge of −3 a lower form was found that couldn't be counted, so its energy and levels aren't settled.", "At each structure's end our DFT code searched for a lower electronic state, with the net spin free. The atoms were held in that search, so it can miss a state that is lower only once they have moved. For the states that count it found none more than 0.03 eV lower.", "At a charge of +1 the defect was also relaxed from the structure and spin that it has in HSE06, which gave no clearly lower state that it holds tightly. At a charge of −4 the defect was also relaxed from the structure and spin that it has in HSE06, which gave no clearly lower state that it holds tightly. At a charge of −1 the defect was also relaxed from the structure and spin that it has in HSE06, which gave no clearly lower state that it holds tightly. At a charge of −2 the defect was also relaxed from the structure and spin that it has in HSE06, which gave no clearly lower state that it holds tightly. Last, this hybrid relaxed the defect straight from each supplied structure. At −2 that gave the state that counts, whose gain on relaxing is from there.", "As the Fermi level rises through the gap, the defect's charge seems to go from +5 to +4, then +3, then +2, then +1, then −1, then −2, then −4. (+5/+4) lies 0.94 eV above the valence-band top and 14.58 eV below the conduction-band bottom. (+4/+3) lies 3.16 eV above the valence-band top and 12.37 eV below the conduction-band bottom. (+3/+2) lies 6.16 eV above the valence-band top and 9.36 eV below the conduction-band bottom. (+2/+1) lies 6.81 eV above the valence-band top and 8.72 eV below the conduction-band bottom. (+1/−1) lies 12.42 eV above the valence-band top and 3.11 eV below the conduction-band bottom. It takes more than one electron at once (negative U), and there the charge 0 lies 0.41 eV higher. (−1/−2) lies 13.44 eV above the valence-band top and 2.09 eV below the conduction-band bottom. (−2/−4) isn't settled, and came out 14.39 eV above the valence-band top and 1.13 eV below the conduction-band bottom. It takes more than one electron at once (negative U), and there the charge −3 lies 0.36 eV higher.", "Counting from the valence-band top, the study from r²SCAN's energies, in HSE06's gap of 10.5 eV, has (+4/+3) at 0.87 eV; (+3/+2) at 3.47 eV; (+2/+1) at 4.66 eV; (+1/0) at 8.01 eV; (0/−1) at 8.45 eV; (−1/−2) at 9.63 eV. That puts (+4/+3) 9.65 eV, (+3/+2) 7.04 eV, (+2/+1) 5.85 eV, (+1/0) 2.50 eV, (0/−1) 2.07 eV and (−1/−2) 0.88 eV below HSE06's conduction-band bottom.", "At a charge of +2, it has 6 F at 2.01 to 2.14 Å. At a charge of +3, with one unpaired electron and 92% of the atoms' spin on one Ru, it has 6 F at 1.90 to 2.08 Å, and one Al atom has moved 2.1 Å away from it. At a charge of +1, with three unpaired electrons and 90% of the atoms' spin on one Ru, it has 11 F at 2.27 to 2.68 Å. At a charge of +4, with two unpaired electrons and 86% of the atoms' spin on one Ru, it has 6 F at 1.82 to 2.01 Å, and one Al atom has moved 2.1 Å away from it. At a charge of +5, with three unpaired electrons and 80% of the atoms' spin on one Ru, it has 6 F at 1.77 to 1.90 Å, and one Al atom has moved 2.1 Å away from it.", "At a charge of 0 it can rearrange, but the best such structure that was found misses being stable by 0.41 eV where it comes nearest: it has 4 F at 2.01 to 2.12 Å and 2 Al at 2.37 Å, and one F atom has moved 1.1 Å away from it.", "The defect's own relaxation in DD-RSH-CAM gained 1.11 eV at +5, 0.90 eV at +4, 0.67 eV at +3, 0.32 eV at +2, 0.22 eV at +1, 0.42 eV at 0, 0.45 eV at −1, 0.01 eV at −2, 1.01 eV at −3 and 1.05 eV at −4.", "At a charge of +3 the defect can capture an electron from the conduction-band bottom, which frees 9.36 eV. The atoms then rearrange, by 10.7 amu^½ Å in mass-weighted distance, and give 1.87 eV to phonons, so the emission peaks at 7.50 eV. An atom moves by 1.5 Å or more, even to the nearest copy of the final structure. Any error in DD-RSH-CAM's gap passes into these energies. So this capture's relaxation probably includes a step from one well to another, which one pair of parabolas doesn't describe, and no phonon energy, Huang–Rhys factor, barrier or width is given. This isn't the light of a transition within Ru's own d or f shells, which wasn't calculated. This hybrid's light, as it's calculated here, wasn't checked against measurement.", "At a charge of −2 at least one starting structure didn't settle, or moved atoms too far out for this cell, and is left out. Where Ru has a partly filled d or f shell, its levels are less sure, since its starting structures and spins come mostly from semilocal functionals, and a hybrid too can misplace such a shell. At a charge of −3 the search's last stage found a form 0.6 eV lower in PBEsol. It isn't counted, since it moved atoms too far out for this cell, may have distorted the crystal as a whole, or didn't settle in r²SCAN, so such a state isn't ruled out, and the energy and levels at that charge may be off by as much. At a charge of −4 the search's last stage found a form 0.9 eV lower in PBEsol. It isn't counted, since it moved atoms too far out for this cell, may have distorted the crystal as a whole, or didn't settle in r²SCAN, so such a state isn't ruled out, and the energy and levels at that charge may be off by as much. At a charge of +5 the correction for the cell's size is 9.3 eV. It takes the charge as a point, and hasn't been tested here at so high a charge, so what rests on that state is less sure than usual.", "In the study in r²SCAN, the last hole at a charge of +5 and +4 is bound hardly more deeply, if at all, than one that traps itself in the perfect crystal, which gains 1.62 eV with its self-interaction avoided. So it may belong or pass to the host, and those charges may not be stable. In our tests on seven alkali halides, DD-RSH-CAM's gap was within 0.45 eV of the measured one in five, and 0.8 and 1.3 eV too wide in the two fluorides. So this gap may be too wide, and levels may lie nearer one edge or both than is given.", "At a charge of +3, +4 and +5 it has pushed one Al so far that it may have taken that atom's site, and left that atom as the interstitial. The two may then cost less apart."]}, "run_times": ["HSE06 single point, with a search for lower states, in our DFT code, 2 runs (64 to 65 atoms): 87 to 109 s each on 8 vCPUs (AMD EPYC).", "HSE06 relaxation, with a search for lower states, in our DFT code, 19 runs (64 to 65 atoms): 71 to 2,267 s each on 8 vCPUs (AMD EPYC, Intel Xeon).", "HSE06 band edges of the host in our DFT code (8 atoms): 6 s on 16 vCPUs (AMD EPYC).", "HSE06 relaxation of the host's own cell in our DFT code (8 atoms): 19 s on 8 vCPUs (AMD EPYC).", "HSE06 band edges of the host in our DFT code (8 atoms): 10 s on 8 vCPUs (AMD EPYC).", "DD-RSH-CAM single point, with a search for lower states, in our DFT code, 2 runs (64 to 65 atoms): 185 to 190 s each on 8 vCPUs (AMD EPYC).", "DD-RSH-CAM relaxation, with a search for lower states, in our DFT code, 18 runs (64 to 65 atoms): 182 to 6,893 s each on 8 vCPUs (AMD EPYC, Intel Xeon).", "DD-RSH-CAM band edges of the host in our DFT code (8 atoms): 11 s on 16 vCPUs (AMD EPYC).", "DD-RSH-CAM relaxation of the host's own cell in our DFT code (8 atoms): 32 s on 8 vCPUs (AMD EPYC).", "DD-RSH-CAM band edges of the host in our DFT code (8 atoms): 18 s on 8 vCPUs (AMD EPYC).", "HSE06 single point of a reference in our DFT code (2 atoms): 45 s on 8 vCPUs (AMD EPYC).", "r²SCAN single point, with a search for lower states, in our DFT code, 8 runs (64 to 65 atoms): 21 to 197 s each on 8 vCPUs (AMD EPYC, Intel Xeon).", "r²SCAN single point of a reference in our DFT code (2 atoms): 9 s on 8 vCPUs (Intel Xeon).", "G₀W₀ of the host in our DFT code (8 atoms): 5 s on 16 vCPUs (AMD EPYC).", "G₀W₀ of a doped supercell in our DFT code, 3 runs (65 atoms): 30 to 39 s each on 16 vCPUs (AMD EPYC)."]}